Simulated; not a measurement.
{"formula": "Sr2AmTaO6", "space_group": "P2_1/c", "property": "orbital make-up of the electronic states", "method": {"name": "r²SCAN, with Löwdin's projections of the states", "program": "our DFT code", "known_error": "In our tests on 61 crystals, our DFT code and VASP agreed within 0.05 eV on a centre and 1 point on a share nine times in ten, but another choice of orbitals often changes a share by 10 to 60% of itself, and typically moves a centre by 0.1 eV, or by 0.3 for an early metal's d and 0.7 for a metal's p."}, "notes": ["Our DFT code projects the states on free atoms' orbitals, made orthogonal by Löwdin's method, and our own script averages over energy, so counts and shares are approximate.", "A shell's centre is the mean energy of the middle 80% of its filled states, over all its element's atoms, and its marks are the means around their 10% and 90% points. Its count includes its share of the bonds, so a formally empty shell has one too.", "What a shell has below the lowest energy that is counted, as in the 2s bands of N, O and F, is left out, so its count can be short.", "Energies are from the valence-band top, and states are counted down to −12 eV. A shell may have gaps between its marks, so its centre is a mean and needn't be a level. Weight in a distant band can pull a mark far out, and the centre too.", "In reality the 5f states of Am are much changed by spin–orbit coupling and by correlation, which are left out, so their figures are only a rough guide.", "The shares of the highest filled and the lowest empty state are means over any states that are degenerate with them. Those within 0.3 eV can differ, since a flatter band nearby can outweigh that state.", "The rest of the states lies in shells that aren't named, such as most elements' outer s, or in no orbital, as between the atoms. Most metals' empty p shells aren't projected on, so their neighbours' counts and shares take in part of that weight.", "The empty d shell of Sr is projected on for the shares, and not for the counts.", "The d shells of Sr and Am are wide enough to take in part of the neighbours' states, so their weight in the filled states can be too high.", "These states are calculated without spin–orbit coupling, which would split Ta 5d.", "The remaining notes are on the crystal's structure and ground state.", "Rough estimates, from structures that learned potentials relaxed, put some other structures of this formula higher, and DFT didn't calculate them.", "Nearly all the compounds of Am from which the hull is built are copies of like elements' compounds, so a missing competing phase is likelier than usual.", "A partly filled 5f shell has several states in r²SCAN, and a calculation can end in one that is up to 0.1 eV per atom above the lowest, with another gap and another ranking of the magnetic orders. In our tests against measurement, r²SCAN bound trivalent americium too weakly, by about 0.8 eV for each Am atom, and tetravalent by 0.4. So it can make americium divalent where it really isn't.", "The ground state's moments on americium are the spins alone, without the orbital moments that spin–orbit coupling brings. In trivalent americium, the usual kind, the orbital moment cancels the spin, so americium may really have no moment.", "r²SCAN puts the filled 5f levels of americium too high and the empty ones too low, so the real gap may be much wider than r²SCAN's, as it was by 1.5 to 2 eV in our tests of three dioxides.", "The ground state's two gaps alone don't show whether spin–orbit coupling has inverted the bands.", "With spin–orbit coupling a gap in r²SCAN is usually too narrow, unless the bands are inverted, so it needn't be nearer the real one than the gap without.", "r²SCAN can choose the wrong magnetic order, or give one to a crystal that really has none."], "caution": "The crystal's structure or ground state is in some doubt; see the notes after the results.", "values": {"filled_shells": {"Am 6d": {"electrons_per_atom": 1.2, "centre_eV": -4.71, "lower_mark_eV": -6.1, "upper_mark_eV": -3.3}, "Am 5f": {"electrons_per_atom": 6.3, "centre_eV": -0.82, "lower_mark_eV": -3.0, "upper_mark_eV": -0.2}, "Ta 5d": {"electrons_per_atom": 2.4, "centre_eV": -5.58, "lower_mark_eV": -6.2, "upper_mark_eV": -4.6}, "O 2p": {"electrons_per_atom": 5.0, "centre_eV": -4.11, "lower_mark_eV": -5.9, "upper_mark_eV": -2.9}}, "shares_within_0.3_eV_of_the_valence_band_top_percent": {"Am 5f": 84, "O 2p": 11, "Ta 5d": 1, "Sr 4d": 1, "the rest": 2}, "shares_within_0.3_eV_of_the_conduction_band_bottom_percent": {"Am 5f": 85, "O 2p": 9, "Ta 5d": 2, "Sr 4d": 1, "the rest": 2}, "shares_of_the_highest_filled_state_percent": {"Am 5f": 79, "O 2p": 18, "Sr 4d": 1, "the rest": 2}, "shares_of_the_lowest_empty_state_percent": {"Am 5f": 87, "O 2p": 5, "Ta 5d": 4, "Sr 4d": 1, "the rest": 3}, "other_spins_edge_below_the_valence_band_top_eV": 2.57, "other_spins_edge_above_the_conduction_band_bottom_eV": 1.59, "top_and_bottom_have_opposite_spins": false}, "structure": {"cell": {"a": 5.879, "b": 5.986, "c": 10.159, "beta": 125.04}, "sites": [["Sr", "4e", 0.2593, 0.0419, 0.7485], ["Am", "2a", 0, 0, 0], ["Ta", "2d", 0.5, 0, 0.5], ["O", "4e", 0.1772, 0.0383, 0.2704], ["O", "4e", 0.2718, 0.6911, 0.0436], ["O", "4e", 0.3718, 0.2292, 0.0567]], "relaxed_in": "r²SCAN", "starting_structure": "a guess, made by putting other elements into another crystal's structure, with its cell estimated from like compounds, by learned potentials and a fit to DFT's volumes"}, "ground_state": {"method": "r²SCAN", "program": "our DFT code", "energy_above_hull_meV_per_atom": 4, "magnetic_order": "ferromagnetic", "kind_of_order_is_decided_in_this_method": false}, "notes_on_the_results": {"notes": ["The remaining notes are on the crystal's structure and ground state.", "The magnetic order is undecided, since the lowest states are too close to rank with confidence.", "The gap depends on the order: in r²SCAN and on the same k-points, another state, with opposed spins and no net moment, has a gap that is 0.07 eV wider."]}, "run_times": {"this_property": ["Our DFT code, r²SCAN single point with density of states, 2 runs (20 atoms, 100 k-points, 700-point k-mesh for the density of states, spin-polarised): 88 s to 3.3 min each on 16 vCPUs.", "Of these, the runs added for the analysis of the shells (methods run: r²SCAN) used 23 vCPU-minutes.", "Of these, the runs added for the analysis of the band edges (methods run: r²SCAN) used 53 vCPU-minutes.", "A calculation may also rest on runs that weren't added for it."]}}